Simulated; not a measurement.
{"formula": "CeRhIn5", "space_group": "P4/mmm", "property": "relaxed structure and ground state", "method": {"name": "r²SCAN", "program": "VASP 6.6.1", "in_general": "The crystal is relaxed with density functional theory in VASP, a plane-wave PAW code, using r²SCAN, a meta-GGA functional, with spin. DFT starts from a learned potential's guess (PET-MAD or PET-OMat) where that lies near the starting structure, and from the starting structure too where the guess goes far. A few collinear magnetic orders are tried wherever a moment survives, and the relaxation keeps the starting symmetry unless such an order lowers it. All this is at 0 K, for perfectly ordered crystals, without zero-point energy, spin–orbit coupling, a Hubbard U or long-range dispersion forces. VASP gives the energies, forces and stresses, and our own optimiser moves the atoms and the cell, with the stress corrected for the finite cutoff."}, "notes": ["r²SCAN leaves the 4f electron of trivalent Ce at the Fermi level, which can make an insulator a metal. A partly filled 4f shell has several states in r²SCAN, and a calculation can end in one that is up to 0.1 eV per atom above the lowest."], "caution": "Some of these results are doubtful; see the notes after them.", "structure": {"cell": {"a": 4.683, "c": 7.552}, "sites": [["Ce", "1a", 0, 0, 0], ["Rh", "1b", 0, 0, 0.5], ["In", "1c", 0.5, 0.5, 0], ["In", "4i", 0, 0.5, 0.3054]], "relaxed_in": "r²SCAN", "starting_structure": "a calculated one from the Materials Project", "before_relaxation": {"space_group": "P4/mmm", "cell": {"a": 4.696, "c": 7.536}, "sites": [["Ce", "1a", 0, 0, 0], ["Rh", "1b", 0, 0, 0.5], ["In", "1c", 0.5, 0.5, 0], ["In", "4i", 0, 0.5, 0.3048]]}}, "values": {"volume_Å3_per_atom": 23.66, "density_g_per_cm3": 8.19, "formation_energy_eV_per_atom": -0.572, "cohesive_energy_eV_per_atom": 3.63, "band_gap_eV": 0.0, "magnetic_order": "antiferromagnetic", "net_spin_moment_μB_per_formula_unit": 0.0, "largest_atomic_spin_moment_μB": 0.95}, "notes_on_the_results": {"notes": ["Relaxed CeRhIn₅: space group P4/mmm, 7 atoms in the primitive cell, 23.66 Å³ per atom, 8.19 g/cm³", "Neighbours: Ce has 12 In (8 at 3.29 and 4 at 3.31 Å). Rh has 8 In at 2.76 Å [cube]. In1 has 8 In at 3.29 Å and 4 Ce at 3.31 Å [cuboctahedron]. In2 has 2 Rh at 2.76 Å, 7 In (1 at 2.94, 2 at 3.29 and 4 at 3.31 Å) and 2 Ce at 3.29 Å. The shortest Ce–Rh distance is 3.78 Å.", "Formation energy: −0.572 eV per atom, from fcc Ce (space group Fm-3m), fcc Rh (space group Fm-3m) and tetragonal In (space group I4/mmm).", "Magnetism: undecided, since the states that were compared may fill their orbitals differently. The results here are for the one that ends lowest, which is antiferromagnetic, with no net moment. Spins are opposed in all of the Ce–Ce pairs at 4.68 Å and in none at 6.62 Å. The spins form alternating (111) layers, 3.0 Å apart. The moments within atomic spheres, whose radii are about 0.4 of each atom's shortest bond and so grow with it, are Ce ±0.95 μB.", "This is the lowest state found from six collinear starts (one more did not converge). On the structure relaxed from parallel spins, rougher runs with fewer k-points give the states these energies in meV per Ce, by the share of Ce–Ce pairs that are opposed: this order (all at 4.69 Å and all at 7.53 Å), −133; all at 4.69 Å and none at 7.53 Å, −104; half at 4.69 Å and none at 7.53 Å, −101; parallel, 0. With each relaxed and with the full k-points, this state lies 128 meV per Ce below parallel spins. The list leaves out further states, from +33 up.", "In our runs on such 4f spins, the parallel order and the best opposed one mostly lie within a few meV, so a difference this large probably comes from another filling of the 4f orbitals. It isn't counted as a coupling of the spins, and the order is in doubt.", "Band gap (r²SCAN): none, so it is a metal. The density of states at the Fermi level, averaged over about 0.1 eV, is 0.46 per eV per atom."], "on_the_method": {"caveats": ["In our runs on such 4f spins, the parallel order and the best opposed one mostly lie within a few meV, so a difference this large probably comes from another filling of the 4f orbitals. It isn't counted as a coupling of the spins, and the order is in doubt."]}}, "run_times": {"this_calculation": ["VASP, r²SCAN single point, 8 runs (light settings): from 3.5 min (7 atoms, 36 k-points, spin-polarised) to 2.1 h (14 atoms, 96 k-points, spin-polarised) on 4 vCPUs (AMD EPYC), summing to 7.5 h.", "VASP, r²SCAN single point, 4 runs (spin-polarised): from 8.8 min (7 atoms, 294 k-points) to 1.9 h (14 atoms, 96 k-points, light settings) on 16 vCPUs, summing to 3.6 h.", "The learned potential PET-OMat, finite-difference Hessian to precondition DFT's relaxation, 2 runs: 8 s (14 atoms) and 12 s (7 atoms) on 4 vCPUs (AMD EPYC).", "VASP, r²SCAN relaxation, 2 runs (spin-polarised): 59 min (7 atoms, 128 k-points, 3 steps) and 2.5 h (14 atoms, 147 k-points, 8 steps) on 16 vCPUs.", "VASP, r²SCAN single point, unfinished (14 atoms, 100 k-points, spin-polarised, light settings): 6.0 h on 4 vCPUs (AMD EPYC).", "VASP, r²SCAN single point with band energies (14 atoms, 147 k-points, bands at 61 k-points, spin-polarised): 99 min on 16 vCPUs (AMD EPYC).", "Together these used 195 vCPU-hours."]}}